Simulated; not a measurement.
{"film": "amorphous In–Ga–Zn oxide (In:Ga:Zn = 1:2:1)", "defect": "an oxygen vacancy", "method": "Plane-wave PAW DFT in VASP 6.6.1, with the potentials In_d, Ga_d_GW, Zn, O and H, at 450 eV, in a periodic amorphous cell of about 72 metal atoms, made self-consistent at the one k-point (¼, ¼, ¼). Each run begins with a rough one in PBEsol, which in a charged cell gives a BRMIX warning, as it starts from neutral atoms. Every run is a single point at a structure that r²SCAN relaxed in our DFT code, in a cell that a learned potential had quenched. A defect's structure is a minimum from a search about one site. It needn't be the lowest there, nor its charge the stable one. The cell has one defect for about 100 O, and a uniform background cancels any charge. Its O are matched to the perfect film's by the least movement, which also names any vacant site, and a distance from the defect is from the nearest of that site and its H. r²SCAN and LAK are meta-GGAs, and HSE06 is a screened hybrid. A shift is a core electron's binding energy, as XPS sees it, less its element's mean in the perfect cell. An initial-state shift has no hole, and is that of the depth of r²SCAN's 1s level, for the metals too. A shift with the hole comes from the cost in total energy of taking an electron from one atom's O 1s, In 3d, Ga 2p or Zn 2p shell and out of the cell, while the valence electrons relax, without spin, and the atoms and the other core electrons are held. That cost less the 1s level's depth is set against its mean over eight O, or two atoms of that metal, drawn at random from the perfect cell, and the difference is added to the initial-state shift. A defect's cell is aligned with the perfect one on the levels of the half of the atoms that lie furthest from the defect. The atoms described are any hydroxyl's O, the nearest metal to any H on metal and, where electrons are trapped, the nearby metal or pair of metals whose spheres gain most s electrons in r²SCAN. Beside an H, those must also match the metals that hold the electrons in our DFT code. If that leaves no O or no metal, the most changed one is added, which is that within 4 Å whose 1s level the defect moves most, up or down. In, Ga and Zn count as bonded to O within 2.65, 2.35 and 2.5 Å, and to H within 2.45, 2.2 and 2.25, and H to O within 1.3.", "film's_making": "The film is modelled by 8 cubic, periodic and stoichiometric cells of 171 atoms, with no surface and no hydrogen of their own. A learned potential cooled each from a melt, at 10 K/ps from 1,900 to 700 K, at no pressure. r²SCAN relaxed the cells to zero pressure, though a cube keeps a shear stress of about 1 GPa, and aged them: it put a vacancy (neutral, and +2) or a proton at each O, or a hydride beside each metal atom, relaxed, undid that and relaxed again, and kept any form that was over 0.04 eV lower with no O–O or metal–metal bond. A wider search can still find lower ones. A sputtered or ALD film isn't made so, and its structure may differ.", "known_errors": "An initial-state shift can have the wrong sign beside a defect: in our first 450 or so defects, r²SCAN's hole added 0.4 to 1.0 eV at a hydroxyl, and took 0.3 to 1.0 eV from a metal with trapped electrons, 0.2 ± 0.1 from a hydride's metal and 0.1 ± 0.2 from an O beside a vacancy. Beside a charged defect that was alone, with no free carriers, the shifts would be roughly 0.2 eV higher for each positive charge and lower for each negative one, which can be 100% of them, and that isn't added. The few drawn atoms leave the zero of the shifts with a hole unsure by about 0.04 eV, or 8% of a shift of 0.5 eV. In five defects' cells, a cutoff of 600 eV or four k-points moved r²SCAN's shifts by at most 0.01 eV, or 2% of their mean size. Between gases, such shifts were within about 5% of those of PySCF with all electrons, though each metal had only two or three gases. No larger cell was tried, and no second code has repeated a film.", "lab_check": "Against hydroxyls' measured O 1s shifts in eight crystalline hydroxides and oxyhydroxides, r²SCAN's were 14% (0.16 eV) off on average, mostly too small, which passes our bar of 25%. LAK's and HSE06's were 12% off. In amorphous InGaZnO₄, ZnGa₂O₄ and ZnAl₂O₄, seven separations of O 1s from a metal's line, less the same in that metal's own oxide, were 92% (0.23 eV) off in r²SCAN, which misses that bar, though the sources themselves scatter by 0.1 to 0.3 eV. The shifts of metal–metal bonds in GaSe and InSe had the right sign and were 33% too small, but are too few for a test. No shift at a vacancy or a hydride was checked.", "series": "XPS shifts: oxygen vacancies in amorphous In–Ga–Zn oxide (In:Ga:Zn = 1:2:1)", "cell": {"name": "cell 8, site 164", "atoms_with_no_defect": "In18 Ga36 Zn18 O99", "side_Å": 12.93, "film's_density_g/cm³": 5.66}, "charge": "0", "metals_about_the_vacant_site_in_the_perfect_film": "Ga2Zn2", "atoms_within_4_Å_of_the_defect_or_described_below,_by_their_numbers_in_this_cell,_xyz_in_Å": "the vacant site: 0.00 0.00 0.00; Ga 19: -1.28 0.07 0.11; Zn 59: 0.59 -1.13 1.28; O 164: -1.04 -1.33 -1.08; Zn 64: 0.36 1.65 1.11; Ga 50: 0.25 -0.72 -2.26; O 169: -2.02 1.44 -0.93; O 121: 1.57 0.60 -2.27; O 159: -2.47 -0.04 1.55; O 167: 2.09 2.09 0.29; Ga 31: 2.87 0.98 -0.96; O 157: 1.97 -0.44 2.46; O 138: 0.91 -3.02 0.85; O 163: 3.28 -0.64 -0.24; O 129: 0.01 1.43 3.15; O 107: -1.16 2.99 1.44; Zn 54: -1.41 0.01 3.23; O 72: 1.14 -2.30 -2.52; O 98: -0.82 0.21 -3.53; O 100: -0.25 -1.64 3.28; Ga 24: -1.90 1.67 -2.76; Zn 67: -3.04 2.36 0.51; Zn 70: 1.27 -3.63 -1.08", "about_this_form": ["The film doesn't go back once this defect is undone, so its changes include a lasting rearrangement."], "atoms": [{"line": "O 1s of atom 72", "is": "the most changed O within 4 Å", "neighbours_(and_how_many_O_each_metal_has)": "Ga at 1.83 Å (4 O), Zn at 1.97 Å (5 O), In at 2.05 Å (5 O)", "from_the_defect_Å": 3.6, "in_the_perfect_film": "Ga at 1.85 Å (5 O), Zn at 1.93 Å (5 O), In at 2.06 Å (6 O)", "moved_from_there_Å": 0.24, "initial-state_shift_in_r²SCAN_eV": 0.21, "of_which_the_change_from_the_perfect_film_eV": 0.23, "shift_with_the_hole_eV": {"r²SCAN": 0.19, "LAK": 0.22, "HSE06": 0.21}}, {"line": "Ga 2p of atom 19", "is": "a metal with a share of the trapped electrons", "neighbours": "O at 1.85, 1.87 and 1.87 Å; nearest metal Zn at 2.48 Å", "from_the_defect_Å": 1.28, "in_the_perfect_film": "O at 1.88, 1.88, 1.88, 1.95 and 2.02 Å; nearest metal Ga at 2.80 Å", "moved_from_there_Å": 0.86, "s_electrons_gained_in_r²SCAN": 0.11, "initial-state_shift_in_r²SCAN_eV": 0.18, "of_which_the_change_from_the_perfect_film_eV": 0.23, "shift_with_the_hole_eV": {"r²SCAN": -0.28, "LAK": -0.32, "HSE06": -0.28}}, {"line": "Zn 2p of atom 64", "is": "a metal with a share of the trapped electrons", "neighbours": "O at 1.97, 2.05 and 2.08 Å; nearest metal Ga at 2.48 Å", "from_the_defect_Å": 2.02, "in_the_perfect_film": "O at 1.96, 1.97, 2.03 and 2.12 Å; nearest metal Ga at 2.93 Å", "moved_from_there_Å": 0.29, "s_electrons_gained_in_r²SCAN": 0.06, "initial-state_shift_in_r²SCAN_eV": 0.88, "of_which_the_change_from_the_perfect_film_eV": 0.56, "shift_with_the_hole_eV": {"r²SCAN": 0.36, "LAK": 0.36, "HSE06": 0.35}}], "other_atoms_within_4_Å": {"columns": "the atom (and its neighbours), its distance from the defect in Å, its initial-state shift in r²SCAN, and the change in that from the perfect film, in eV", "rows": ["Zn 59 (3 O, was 4 O) 1.81 0.96 0.53", "O 164 (InGa2, was InGa2Zn) 2.00 0.19 0.16", "Ga 50 (4 O, was 5 O) 2.38 0.46 0.05", "O 169 (Ga2Zn) 2.65 0.10 -0.01", "O 121 (InGa2, was In2Ga2) 2.82 0.25 0.17", "O 159 (Ga2Zn) 2.92 0.20 0.12", "O 167 (GaZn2) 2.97 0.25 0.17", "Ga 31 (4 O) 3.18 -0.11 -0.02", "O 157 (InGaZn2) 3.18 -0.03 -0.06", "O 138 (GaZn3) 3.26 0.37 -0.08", "O 163 (InGa2) 3.35 -0.12 0.06", "O 129 (GaZn3) 3.46 0.09 -0.11", "O 107 (InGaZn2) 3.52 -0.20 -0.09", "Zn 54 (4 O) 3.52 0.02 0.01", "O 98 (Ga3Zn) 3.63 0.87 -0.06", "O 100 (Ga2Zn2) 3.68 0.47 -0.09", "Ga 24 (4 O) 3.75 -0.15 0.01", "Zn 67 (4 O) 3.88 0.21 -0.01", "Zn 70 (5 O) 4.00 -0.55 -0.03"]}, "initial-state_shifts_in_r²SCAN_of_the_cell's_98_O": {"mean_change_from_the_perfect_film_of_the_13_within_4_Å_eV": 0.03, "greatest_eV": {"here": 0.87, "at_the_same_sites_in_the_perfect_film": 0.93}, "number_over_+0.8_eV": {"here": 1, "at_the_same_sites_in_the_perfect_film": 1}}, "mean_seconds_for_one_hole_on_16_vCPUs,_with_the_last_two_starting_from_r²SCAN's_orbitals": {"the start in PBEsol": 336, "r²SCAN": 505, "LAK": 520, "HSE06": 3337}, "run_times": ["r²SCAN ground state, with core levels and field gradients, in VASP, 2 runs (170 to 171 atoms): 542 to 720 s each on 16 vCPUs (Intel Xeon).", "single points with a core hole in r²SCAN, then LAK, then HSE06, in VASP, 3 runs (170 atoms): 4,645 to 4,779 s each on 16 vCPUs (AMD EPYC).", "LAK ground state, with core levels and field gradients, in VASP (170 atoms): 1,035 s on 16 vCPUs (AMD EPYC).", "HSE06 ground state, with core levels and field gradients, in VASP (170 atoms): 2,955 s on 16 vCPUs (Intel Xeon)."]}